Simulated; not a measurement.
{"formula": "Na6Hf2O7", "space_group": "P-1", "property": "relaxed structure and formation energy", "method": {"name": "r²SCAN", "program": "dft", "known_error": "On oxides and halides in our tests, it missed measured formation enthalpies by 0.07 eV per atom and volumes by 1% on average. Its competing phases and elements may have used any of our builds. Put on one zero, their energies agreed within 0.13 meV per atom in nine of ten, but about one magnetic run in fifty ended in another state."}, "notes": ["A learned potential took the relaxation's first steps, and DFT finished it. No distortion of lower symmetry was looked for, except any that an order of spins or orbitals brings, so the crystal may be unstable against one.", "The values with spin–orbit coupling rest on a further run, with no atom moved. All the others leave it out.", "The hull is built from a list of measured and predicted phases of these elements, in the same method. Most of those were relaxed by a learned potential and then loosely by DFT, which in a few left the potential's cell as it was.", "In our tests the cohesive energies of 22 transition metals missed by 0.4 eV per atom on average, and a compound carries its elements' errors in proportion.", "A label such as Na1 counts that element's sites, in the structure's order.", "The formation energy is relative to bcc Na, hcp Hf and O₂ molecules.", "Our list of phases has no other structure of this formula, so none was compared.", "The gap in r²SCAN is typically 20 to 30% too narrow, by our tests."], "values": {"formation_energy_eV_per_atom": -2.538, "energy_above_hull_meV_per_atom": 12, "cohesive_energy_eV_per_atom": 5.14, "band_gap_eV": 3.45, "gap_is_direct": false, "least_direct_gap_eV": 3.48, "density_g_per_cm3": 5.21, "volume_Å3_per_atom": 12.88, "magnetic_order": "none", "formation_energy_with_spin_orbit_eV_per_atom": -2.536, "band_gap_with_spin_orbit_eV": 3.45, "least_direct_gap_with_spin_orbit_eV": 3.47, "dimensions_of_bonding": 3, "is_polar": false, "nearest_neighbours_Å": {"Hf–O": 2.0, "Na–O": 2.21}, "neighbours": {"Na1, Na2 and Na3": "5 O at 2.21 to 2.52 Å [distorted NaO₅ square pyramid]", "Hf": "6 O at 2.00 to 2.22 Å [HfO₆ octahedron, uneven bonds, angles 78 to 96°]", "O1": "2 Hf at 2.15 Å (180° apart) and 4 Na (2 at 2.39 and 2 at 2.52 Å)", "O2 and O4": "2 Hf at 2.09 to 2.22 Å and 4 Na at 2.28 to 2.45 Å", "O3": "1 Hf at 2.00 Å and 5 Na at 2.21 to 2.39 Å"}, "shortest_distances_of_other_pairs_Å": {"Na–Na": 2.86, "Na–Hf": 3.15, "Hf–Hf": 3.32}, "lowest_mixture_of_other_formulas": [{"formula": "Na2HfO3", "space_group": "C2/c", "share_of_atoms": 0.8, "formation_energy_eV_per_atom": -2.848, "structure_is_by_analogy": true}, {"formula": "Na2O", "space_group": "Fm-3m", "share_of_atoms": 0.2, "formation_energy_eV_per_atom": -1.356, "structure_is_from": "the Materials Project"}], "energy_above_that_mixture_meV_per_atom": 12}, "structure": {"cell": {"a": 5.571, "b": 5.673, "c": 6.534, "alpha": 87.37, "beta": 73.78, "gamma": 77.11}, "sites": [["Na", "2i", 0.2493, 0.5881, 0.4376], ["Na", "2i", 0.2779, 0.1184, 0.1754], ["Na", "2i", 0.2998, 0.1521, 0.685], ["Hf", "2i", 0.2417, 0.6446, 0.9312], ["O", "1a", 0, 0, 0], ["O", "2i", 0.004, 0.5045, 0.7887], ["O", "2i", 0.4432, 0.7559, 0.6545], ["O", "2i", 0.4813, 0.7022, 0.1111]], "relaxed_in": "r²SCAN", "before_relaxation": {"source": "a calculated one from the Open Quantum Materials Database", "space_group": "P-1", "cell": {"a": 5.535, "b": 5.633, "c": 6.46, "alpha": 87.52, "beta": 73.79, "gamma": 77.28}, "sites": [["Na", "2i", 0.2463, 0.5919, 0.4383], ["Na", "2i", 0.2768, 0.1161, 0.1799], ["Na", "2i", 0.2954, 0.1514, 0.6832], ["Hf", "2i", 0.2423, 0.6434, 0.9312], ["O", "1a", 0, 0, 0], ["O", "2i", 0.0023, 0.5047, 0.7864], ["O", "2i", 0.4449, 0.756, 0.6516], ["O", "2i", 0.4822, 0.704, 0.1121]]}}, "notes_on_the_results": {"notes": ["Through their 5 O, Na1 and Na3 each share edges with 5 Na and 3 Hf, and corners with 7 Na (Na–O–Na 90 to 180°) and 2 Hf. Through its 5 O, Na2 shares edges with 4 Na and 4 Hf, and corners with 8 Na (Na–O–Na 90 to 180°) and 1 Hf. Through its 6 O, Hf shares edges with 10 Na and 2 Hf, and corners with 5 Na and 1 Hf (Hf–O–Hf 180°).", "The relaxed crystal is itself among the listed phases, one from OQMD.", "No moments survive from a start with parallel spins.", "The band gap is indirect, from the zone-boundary point k = (0, 0.5, −0.5) to Γ. The least direct gap lies at Γ. Here k is in the reciprocal axes of the conventional cell."]}, "run_times": {"relaxation_and_ground_state": ["The learned potential PET-MAD, first guess at the structure, which DFT may not use (15 atoms): 10 s on 4 vCPUs (Intel Xeon).", "r²SCAN single point, 3 runs (15 atoms): from 3 s (36 k-points) to 40 s (240 k-points) on 4 vCPUs, summing to 57 s.", "r²SCAN relaxation (15 atoms, 48 k-points, 5 steps): 16 s on 4 vCPUs (Intel Xeon 6975P-C).", "r²SCAN single point with band energies, 2 runs (15 atoms, 48 k-points): 20 s (bands at 31 k-points) and 37 s (bands at 195 k-points) on 4 vCPUs (Intel Xeon).", "r²SCAN+SOC single point with band energies (15 atoms, 36 k-points, bands at 13 k-points): 29 s on 4 vCPUs (Intel Xeon 6975P-C).", "Together these used 11 vCPU-minutes."]}}